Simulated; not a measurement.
{"formula": "Fe2Ni5Ir", "space_group": "Pbam", "property": "plasma frequency and Fermi velocity", "method": {"name": "r²SCAN", "program": "The DFT code and BoltzTraP2 26.3.1", "known_error": "In our tests on 28 metals, its plasma frequencies missed the measured ones by 13% in the median and were mostly too high, most of all in the magnets Fe and FeSn, at 1.7 and 2.6 times the measured."}, "notes": ["BoltzTraP2 interpolated the bands from 3500 irreducible k-points. The sums over the Fermi surface are at 300 K, without spin–orbit coupling. The plasma frequency is Drude's, unscreened. All electrons are taken to have one mean free path λ, which isn't calculated. Correlations that make electrons heavier are left out.", "These are the figures of the magnetic order that is given, and can change much with that order.", "The remaining notes are on the crystal's structure and ground state.", "r²SCAN puts the magnetic metals Cr, Fe and Co too low in energy beside many of their compounds, so one that has been made can seem unstable, most of all where that element is among its competing phases.", "r²SCAN can give a metal moments that are too large, or that the real one lacks, and can choose the wrong order."], "structure": {"cell": {"a": 5.079, "b": 10.142, "c": 3.555}, "sites": [["Fe", "4g", 0.2467, 0.1284, 0], ["Ni", "2b", 0, 0, 0.5], ["Ni", "4g", 0.2407, 0.8719, 0], ["Ni", "4h", 0.0066, 0.2484, 0.5], ["Ir", "2d", 0, 0.5, 0.5]], "relaxed_in": "r²SCAN", "starting_structure": "a calculated one from the Alexandria database"}, "values": {"plasma_frequency_eV": 4.53, "rms_fermi_velocity_1e5_m_per_s": 4.54, "resistivity_times_mean_free_path_1e-16_ohm_m2": 13.4, "lowest_plasma_frequency_eV": 4.25, "highest_plasma_frequency_eV": 4.8, "resistivity_times_mean_free_path_along_best_axis_1e-16_ohm_m2": 11.4, "resistivity_times_mean_free_path_along_worst_axis_1e-16_ohm_m2": 15.3, "spin_polarisation_of_current_percent": 64}, "ground_state": {"method": "r²SCAN", "program": "dft", "energy_above_hull_meV_per_atom": 1, "magnetic_order": "ferromagnetic"}, "notes_on_the_results": {"notes": ["The plasma frequency is 4.80 eV along a, 4.52 along b and 4.25 along c, with a root mean square of 4.53.", "The resistivity times λ is 11.4 × 10⁻¹⁶ Ω m² along a, 14.1 along c and 15.3 along b, with a harmonic mean of 13.4.", "The mean plasma frequency is 4.10 eV for the majority spin and 1.93 eV for the minority spin, which add in squares. In these sums the two spins have 0.15 and 0.29 states per eV and atom, with root-mean-square velocities of 7.08 and 2.38 × 10⁵ m/s. With one relaxation time, the current's spin polarisation is 64%, in favour of the majority spin."]}, "run_times": {"this_property": ["r²SCAN single point with band energies, 34 runs (16 atoms, 512 k-points, spin-polarised): from 30 s (bands at 168 k-points) to 2.0 min (bands at 233 k-points) on 16 vCPUs, summing to 34 min.", "BoltzTraP2, band interpolation and Boltzmann transport, 4 runs (16 atoms): from 23 s (27 bands, 198 irreducible k-points) to 34 s (27 bands, 1,285 irreducible k-points) on 4 vCPUs (AMD EPYC), summing to 1.8 min.", "BoltzTraP2, band interpolation and Boltzmann transport (16 atoms, 27 bands, 3,500 irreducible k-points): 68 s on 32 vCPUs (Intel Xeon).", "Together these used 9.8 vCPU-hours."]}}